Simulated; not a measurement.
{"formula": "BS", "space_group": "R-3m", "property": "band gap under pressure", "method": {"name": "r²SCAN+rVV10, from cells of slightly less and more volume with the shape and atoms relaxed, at 0 K", "program": "dft", "known_error": "In our tests of r²SCAN on nine mostly stiff crystals without moments, the gap's dE/d ln V was on average 1.0 eV from the measured one and its dE/dP 7 meV per GPa, though a soft crystal's error per GPa can be many times that."}, "notes": ["Its molecules, chains or layers are only weakly bound to one another, so the modulus, and any slope per GPa, is rough.", "The remaining notes are on the crystal's structure and ground state.", "The gap in r²SCAN+rVV10 is typically 20 to 30% too narrow, by our tests."], "caution": "Some of these results are doubtful; see the notes after them.", "values": {"gap_slope_with_pressure_meV_per_GPa": null, "gap_slope_with_log_volume_eV": null, "least_direct_gap_slope_with_log_volume_eV": null, "hydrostatic_bulk_modulus_GPa": 32.9}, "measured": ["Measured: bulk modulus 42.2 GPa (rhombohedral r-BS, powder, 300 K, synchrotron X-ray diffraction in diamond anvil cell)."], "structure": {"cell": {"a": 3.05, "c": 20.446}, "sites": [["B", "6c", 0, 0, 0.0415], ["S", "6c", 0, 0, 0.251]], "relaxed_in": "r²SCAN+rVV10", "starting_structure": "a calculated one from the Open Quantum Materials Database"}, "ground_state": {"method": "r²SCAN+rVV10", "program": "dft", "energy_above_hull_meV_per_atom": 0, "band_gap_eV": 2.23, "magnetic_order": "none"}, "notes_on_the_results": {"notes": ["With 2% less and more volume (steps of 0.02 in ln V), and the shape and atoms relaxed, the pressure changes by +0.75 and −0.56 GPa, which is a bulk modulus of 32.9 GPa. Each 1% of volume changes a by 0.07% and c by 0.86%.", "The r²SCAN+rVV10 gap changes by −125 meV when squeezed and by +112 meV when stretched. Those make no single slope. The squeezed side alone gives a dE/d ln V of 6.24 eV and the stretched side 5.60, and neither counts as a result.", "The least direct gap changes by −96 meV when squeezed and by +84 meV when stretched. Those make no single slope. The squeezed side alone gives a dE/d ln V of 4.82 eV and the stretched side 4.22, and neither counts as a result."]}, "run_times": {"this_property": ["r²SCAN+rVV10 relaxation in a fixed cell, 5 runs (4 atoms, 722 k-points): from 3 s (1 step) to 8 s (4 steps) on 4 vCPUs (AMD EPYC), summing to 25 s.", "r²SCAN+rVV10 single point with band energies, 3 runs (4 atoms, 200 k-points, bands at 61 k-points): 3 s each on 4 vCPUs (AMD EPYC), summing to 9 s.", "Together these used 2.3 vCPU-minutes."]}}